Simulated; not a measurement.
{"fragment": "SiBr3I", "formula": "SiBr3I", "face": "NbSi₂(10-12)", "about": "Part of a network of reactions for the thermal atomic layer deposition of NbSi2 on itself. The slab was cut from the crystal at rev-vdW-DF2's lattice (a = 4.810, c = 6.607 Å), and is 7.6 Å thick, with its lowest 52% of atoms held and Si outermost. In rev-vdW-DF2 it had the lowest surface energy, by only 1 to 3%, of 24 endings of 6 low-index faces that aren't polar, each in its smallest cell, at chemical potentials midway between those of the film's equilibria with its two neighbouring solids. In rev-vdW-DF2's tests of this slab with Cl, CO and an adatom, a finer k-mesh than the energies' moved an energy of adsorption by up to 0.006 eV (0.5%), a wider cell (where the site was the same) by 0.01 eV (1.0%), and more held layers by 0.03 eV (2.5%), where the percentages are of those energies' mean size.", "method": "Plane-wave PAW DFT. rev-vdW-DF2 made the structures and vibrations, from starts that learned potentials proposed, and r²SCAN+rVV10, optB88-vdW and RPBE are single points on those structures. optB88-vdW is close kin to rev-vdW-DF2, so their agreement shows little, and RPBE has no dispersion, so it binds large fragments too weakly. A star marks what is adsorbed. Each fragment is alone in its cell on a clean face, where a film that grows is crowded and rough. Energies are electronic, with no zero-point energy unless they say so. The slab is Nb27Si60, with its lowest 45 atoms held, in a cell of 1.53 nm² by 27.5 Å, with a dipole correction. Its k-mesh is 2×2 shifted for structures and 3×3 shifted for energies, which are extrapolated from a Gaussian smearing of 0.2 eV. Each energy had a search for lower electronic states. rev-vdW-DF2's also tested for a magnet, and the other methods have spin only where it found one. Free molecules and solids were relaxed in rev-vdW-DF2 too, in cells and meshes of their own, and each method has one cutoff for them and the slab. Atoms count as bonded within 1.22 times the sum of their covalent radii plus 0.1 Å, and hollows of different stacking aren't told apart. Wavenumbers are with the slab held still, so by the reduced mass the stretch of a bond to one of its atoms is too low, by up to about half where that atom is much the lighter.", "search": "The learned potential PET-MAD relaxed 112 starts, which were made by bringing the free molecule down onto the face, so a form that lies behind a barrier isn't among them. It then tried 96 changes to the lowest. Another learned potential relaxed 144 more starts. DFT relaxed 5 of the proposed structures.", "known_errors": ["Against 9 binding energies of H, O and small molecules on Ru, Rh and Ir, derived from measurements, the mean absolute error was 0.33 eV (29% of the mean size) in rev-vdW-DF2, 0.49 (43%) in r²SCAN+rVV10, 0.33 (29%) in optB88-vdW and 0.29 (25%) in RPBE. In rev-vdW-DF2, all of them were too strong. RPBE's error is mostly that of NH₃ and two alkanes, which it binds too weakly or not at all. In rev-vdW-DF2, 7 differences between them of over 0.2 eV (0.61 on average) were 25% off, and 100% had the right sign. So rev-vdW-DF2 missed our pass mark (0.2 eV and 25%, with differences under 50% off and 85% right in sign). Trends between faces are barely tested. No measured case had a halogen, a precursor or a large ligand, or was on Mo or a compound.", "A random 75 early fragments were searched again, about three times as hard and from another seed. In rev-vdW-DF2 that found a state over 0.1 eV lower (3% of a mean formation energy) in 6 of them, by at most 0.8 eV. The larger ones among them had had about 50 to 65 starts on PET-MAD, where later ones have 112."], "first_starts_that_became_something_else_on_PET-MAD": {"SiBr3* + I*": 1}, "adsorption_energy_eV": {"reaction": "SiBr3I(g) → SiBr3I*", "rev-vdW-DF2": -0.69, "r²SCAN+rVV10": -0.65, "optB88-vdW": -0.74, "RPBE": 0.31, "range": "1.05 eV, 176% of their mean size (0.09 eV without RPBE)", "signs": "differ, but only by RPBE's"}, "formation_energy_eV": {"reaction": "3 HBr(g) + SiH4(g) + HI(g) → SiBr3I* + 4 H2(g)", "rev-vdW-DF2": -3.6, "r²SCAN+rVV10": -3.68, "optB88-vdW": -3.74, "RPBE": -2.24, "range": "1.50 eV, 45% of their mean size (0.14 eV without RPBE)", "signs": "agree"}, "desorption": {"about": "Whole, by detailed balance with an ideal gas, assuming that every collision sticks with no barrier, on 15 sites a nm². It may react sooner. The adsorbate's atoms vibrate harmonically on a rigid slab, with imaginary modes and those under 50 cm⁻¹ raised to that, which understates the entropy of what is loosely bound.", "°C": [200, 300, 400], "rev-vdW-DF2_zero_point_change_on_adsorbing_eV": 0.01, "free_energy_of_adsorption_at_10_Pa_eV": {"rev-vdW-DF2": [0.63, 0.9, 1.15], "r²SCAN+rVV10": [0.67, 0.93, 1.19], "optB88-vdW": [0.58, 0.84, 1.1]}, "log10_rate_constant_per_s": {"rev-vdW-DF2": [10.4, 11.4, 12.2], "r²SCAN+rVV10": [10.8, 11.8, 12.5], "optB88-vdW": [9.8, 11.0, 11.8], "range": [1.0, 0.8, 0.7]}, "unbound_at_this_structure_or_too_weakly_bound_for_a_rate_in": ["RPBE"]}, "in_rev-vdW-DF2": {"bonded": "I to 1 Nb and 1 Si", "bonds_to_the_slab_Å": {"I5–Nb(s)": [2.98], "I5–Si(s)": [3.12]}, "own_bonds_Å": {"Br1–Si2": 2.22, "Si2–Br3": 2.24, "Si2–Br4": 2.22, "Si2–I5": 2.57}, "bader_charge_e": -0.11, "bader_charges_e": {"Br1": -0.61, "Si2": 2.0, "Br3": -0.6, "Br4": -0.62, "I5": -0.27}, "work_function_eV": {"clean": 4.98, "with_it": 4.65}, "d_band_centre_of_the_bonded_atoms_when_clean_eV": 0.64, "largest_move_of_a_slab_atom_Å": 0.14, "wavenumbers_cm-1": "12 16 22 30 35 48 66 89 93 104 114 173 365 431 455", "poses_and_their_eV_above_it_on_the_structures_mesh": [["I to 1 Nb and 1 Si", 0.0], ["I to 1 Nb", 0.0], ["I to 1 Nb", 0.07], ["Br to 1 Nb; I to 1 Nb and 1 Si", 0.17]], "structure_Å": "Br1 0.00 0.00 5.81; Si2 0.44 -0.09 3.63; Br3 1.42 -2.05 3.14; Br4 1.80 1.55 2.98; I5 -1.73 0.02 2.26; Nb(s) -1.12 0.21 -0.66; Si(s) -3.50 -0.99 -0.10"}, "run_times": ["a search for a fragment's poses with the learned potential PET-MAD (92 atoms): 888 s on 16 vCPUs (Intel Xeon).", "relaxations with a learned potential, and not DFT (92 atoms): 31 s on one shared H100.", "rev-vdW-DF2 relaxation of a slab, 6 runs (87 to 92 atoms): 33 to 264 s each on 16 vCPUs (AMD EPYC, Intel Xeon).", "rev-vdW-DF2 single point on a slab, with a search for lower electronic states, 4 runs (87 to 92 atoms): 26 to 359 s each on 16 vCPUs (AMD EPYC).", "r²SCAN+rVV10 single point on a slab, with a search for lower electronic states, 2 runs (87 to 92 atoms): 167 to 288 s each on 16 vCPUs (AMD EPYC, Intel Xeon).", "optB88-vdW single point on a slab, with a search for lower electronic states, 2 runs (87 to 92 atoms): 63 to 112 s each on 16 vCPUs (AMD EPYC, Intel Xeon).", "RPBE single point on a slab, with a search for lower electronic states, 2 runs (87 to 92 atoms): 49 to 99 s each on 16 vCPUs (AMD EPYC, Intel Xeon).", "rev-vdW-DF2 force constants of an adsorbate by finite differences in the DFT code (92 atoms): 465 s on 16 vCPUs (AMD EPYC)."]}